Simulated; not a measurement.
{"formula": "BiOBr", "space_group": "P4/nmm", "property": "band gap under pressure", "method": {"name": "r²SCAN+rVV10, from cells of slightly less and more volume with the shape and atoms relaxed, at 0 K", "program": "dft", "known_error": "In our tests of r²SCAN on nine mostly stiff crystals without moments, the gap's dE/d ln V was on average 1.0 eV from the measured one and its dE/dP 7 meV per GPa, though a soft crystal's error per GPa can be many times that."}, "notes": ["Its molecules, chains or layers are only weakly bound to one another, so the modulus, and any slope per GPa, is rough.", "The slopes leave out spin–orbit coupling, which can change them.", "The remaining notes are on the crystal's structure and ground state.", "Without spin–orbit coupling, a wide gap in r²SCAN+rVV10 of an oxide of Bi is typically within about 10% of the measured edge of absorption.", "With spin–orbit coupling a gap in r²SCAN+rVV10 is usually too narrow, so it needn't be nearer the real one than the gap without."], "caution": "Some of these results are doubtful; see the notes after them.", "structure": {"origin_choice": 2, "cell": {"a": 3.919, "c": 8.161}, "sites": [["Bi", "2c", 0.25, 0.25, 0.1525], ["O", "2a", 0.75, 0.25, 0], ["Br", "2c", 0.25, 0.25, 0.6576]], "relaxed_in": "r²SCAN+rVV10", "starting_structure": "a measured one from the Crystallography Open Database"}, "values": {"gap_slope_with_pressure_meV_per_GPa": -45.7, "gap_slope_with_log_volume_eV": 1.42, "least_direct_gap_slope_with_log_volume_eV": null, "hydrostatic_bulk_modulus_GPa": 31.1}, "ground_state": {"method": "r²SCAN+rVV10", "program": "dft", "energy_above_hull_meV_per_atom": 0, "band_gap_eV": 2.51, "band_gap_with_spin_orbit_eV": 2.17, "magnetic_order": "none"}, "notes_on_the_results": {"notes": ["With 2% less and more volume (steps of 0.02 in ln V), and the shape and atoms relaxed, the pressure changes by +0.70 and −0.55 GPa, which is a bulk modulus of 31.1 GPa. Each 1% of volume changes a by 0.04% and c by 0.91%.", "The r²SCAN+rVV10 gap changes by −27 meV when squeezed and by +30 meV when stretched, so dE/d ln V is 1.42 eV and dE/dP is −45.7 meV per GPa.", "The least direct gap changes by −20 meV when squeezed and by +31 meV when stretched. Those make no single slope. The squeezed side alone gives a dE/d ln V of 1.02 eV and the stretched side 1.56, and neither counts as a result."]}, "run_times": {"this_property": ["r²SCAN+rVV10 relaxation in a fixed cell, 5 runs (6 atoms, 294 k-points): from 10 s (1 step) to 25 s (4 steps) on 4 vCPUs (AMD EPYC), summing to 1.7 min.", "r²SCAN+rVV10 single point with band energies, 3 runs (6 atoms, 64 k-points, bands at 29 k-points): 7 to 11 s each on 4 vCPUs (AMD EPYC), summing to 26 s.", "Together these used 8.5 vCPU-minutes."]}}